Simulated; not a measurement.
{"formula": "C10H8N6Se2Zn", "space_group": "C2/c", "property": "orbital make-up of the electronic states", "method": {"name": "r²SCAN+rVV10, with Löwdin's projections of the states", "program": "our DFT code", "known_error": "In our tests on 61 crystals, our DFT code and VASP agreed within 0.05 eV on a centre and 1 point on a share nine times in ten, but another choice of orbitals often changes a share by 10 to 60% of itself, and typically moves a centre by 0.1 eV, or by 0.3 for an early metal's d and 0.7 for a metal's p."}, "notes": ["Our DFT code projects the states on free atoms' orbitals, made orthogonal by Löwdin's method, and our own script averages over energy, so counts and shares are approximate.", "A shell's centre is the mean energy of the middle 80% of its filled states, over all its element's atoms, and its marks are the means around their 10% and 90% points. Its count includes its share of the bonds, so a formally empty shell has one too.", "What a shell has below the lowest energy that is counted, as in the 2s bands of N, O and F, is left out, so its count can be short.", "In our tests against measurement (in arXiv:1505.05245 and arXiv:2007.11150), r²SCAN put the d states of Zn and Cd 1.6 to 3.2 eV too high.", "Energies are from the valence-band top, and states are counted down to −12 eV, or −17 for Zn 3d. A shell may have gaps between its marks, so its centre is a mean and needn't be a level. Weight in a distant band can pull a mark far out, and the centre too.", "The shares of the highest filled and the lowest empty state are means over any states that are degenerate with them. Those within 0.3 eV can differ, since a flatter band nearby can outweigh that state.", "The rest of the states lies in shells that aren't named, such as most elements' outer s, or in no orbital, as between the atoms. Most metals' empty p shells aren't projected on, so their neighbours' counts and shares take in part of that weight.", "These states are calculated without spin–orbit coupling, which would split Se 4p.", "The remaining notes are on the crystal's structure and ground state.", "In a crystal of molecules, the gap in r²SCAN+rVV10 was typically 35 to 45% narrower than by G₀W₀ in our tests."], "caution": "The crystal's structure or ground state is in some doubt; see the notes after the results.", "structure": {"cell": {"a": 13.869, "b": 5.944, "c": 17.21, "beta": 99.03}, "sites": [["Zn", "4e", 0, 0.2049, 0.25], ["C", "8f", 0.0652, 0.4985, 0.8856], ["C", "8f", 0.1, 0.0553, 0.63], ["C", "8f", 0.1113, 0.3114, 0.9232], ["C", "8f", 0.1772, 0.1997, 0.8853], ["C", "8f", 0.194, 0.2841, 0.8129], ["N", "8f", 0.0674, 0.0408, 0.1795], ["N", "8f", 0.0844, 0.4316, 0.3163], ["N", "8f", 0.1489, 0.4637, 0.7791], ["H", "8f", 0.0109, 0.4052, 0.41], ["H", "8f", 0.094, 0.2549, 0.9792], ["H", "8f", 0.2155, 0.0506, 0.9099], ["H", "8f", 0.2458, 0.2043, 0.7804], ["Se", "8f", 0.1489, 0.1996, 0.5557]], "relaxed_in": "r²SCAN+rVV10", "starting_structure": "a measured one from the Crystallography Open Database"}, "values": {"filled_shells": {"Zn 3d": {"electrons_per_atom": 9.9, "centre_eV": -5.53, "lower_mark_eV": -7.3, "upper_mark_eV": -3.4}, "C 2p": {"electrons_per_atom": 2.6, "centre_eV": -5.17, "lower_mark_eV": -9.4, "upper_mark_eV": -2.4}, "N 2p": {"electrons_per_atom": 3.3, "centre_eV": -4.28, "lower_mark_eV": -8.1, "upper_mark_eV": -0.9}, "H 1s": {"electrons_per_atom": 0.7, "centre_eV": -6.35, "lower_mark_eV": -9.6, "upper_mark_eV": -3.5}, "Se 4p": {"electrons_per_atom": 4.3, "centre_eV": -1.12, "lower_mark_eV": -5.3, "upper_mark_eV": 0.0}}, "shares_within_0.3_eV_of_the_valence_band_top_percent": {"Se 4p": 76, "N 2p": 19, "C 2p": 2, "Zn 3d": 1, "the rest": 2}, "shares_within_0.3_eV_of_the_conduction_band_bottom_percent": {"C 2p": 48, "N 2p": 46, "Se 4p": 1, "the rest": 4}, "shares_of_the_highest_filled_state_percent": {"Se 4p": 75, "N 2p": 20, "C 2p": 3, "Zn 3d": 1, "the rest": 2}, "shares_of_the_lowest_empty_state_percent": {"C 2p": 49, "N 2p": 45, "Se 4p": 1, "the rest": 5}}, "ground_state": {"method": "r²SCAN+rVV10", "program": "our DFT code", "energy_above_hull_meV_per_atom": 334, "magnetic_order": "none"}, "notes_on_the_results": {"notes": ["The remaining notes are on the crystal's structure and ground state.", "Its volume ends 7% smaller and its cell's a ends 8% shorter than in the measured structure from which it began. The calculation leaves out thermal and zero-point expansion."]}, "run_times": {"this_property": ["Our DFT code, r²SCAN+rVV10 single point with density of states (54 atoms, 75 k-points, 400-point k-mesh for the density of states): 2.8 min on 16 vCPUs (Intel Xeon)."]}}